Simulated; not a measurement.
{"formula": "Cs2Pa2Se5", "space_group": "Cmce", "property": "relaxed structure and formation energy", "method": {"name": "r²SCAN+rVV10", "program": "dft", "known_error": "On compounds of Pa to Cm in our tests, with or without rVV10, it missed over 50 measured formation enthalpies by 0.07 to 0.08 eV per atom and 147 volumes by 2.2% on average. Its competing phases and elements may have used any of our builds. Put on one zero, their energies agreed within 0.13 meV per atom in nine of ten, but about one magnetic run in fifty ended in another state."}, "notes": ["A learned potential took the relaxation's first steps, and DFT finished it. No distortion of lower symmetry was looked for, except any that an order of spins or orbitals brings, so the crystal may be unstable against one.", "The values with spin–orbit coupling rest on a further run, with no atom moved and the spins started along c. All the others leave it out. With Pa to Cm we haven't tested the coupling's effect on the formation energy against measurement, and it can differ much between functionals and between programs.", "The hull is built from a list of measured and predicted phases of these elements, in the same method. Most of those were relaxed by a learned potential and then loosely by DFT, which in a few left the potential's cell as it was.", "In our tests the cohesive energies of Th to Cm missed by up to 1 eV per atom.", "A label such as Se1 counts that element's sites, in the structure's order.", "The formation energy is relative to bcc Cs, tetragonal Pa and trigonal Se.", "Our list of phases has no other structure of this formula, so none was compared.", "Few compounds of Pa have been made, so a missing competing phase is likelier than usual.", "A partly filled 5f shell has several states in r²SCAN, and a calculation can end in one that is up to 0.1 eV per atom above the lowest, with another gap and another ranking of the magnetic orders.", "The moments on protactinium are the spins alone, without the orbital moment, which opposes the spin and is usually as large or larger. The real moments on protactinium, and their order, may be quite different, or they may vanish.", "Protactinium has no stable isotope, so this crystal is radioactive.", "Its gap is called direct or indirect in the zone of the magnetic cell, which is twice as large as the crystal's primitive cell and folds its bands. r²SCAN puts the filled 5f levels of protactinium too high and the empty ones too low, so the real gap may be much wider than r²SCAN's.", "Its band edges weren't searched for again with spin–orbit coupling, so its gap with that may be too wide. Its two gaps alone don't show whether spin–orbit coupling has inverted the bands.", "With spin–orbit coupling a gap in r²SCAN+rVV10 is usually too narrow, unless the bands are inverted, so it needn't be nearer the real one than the gap without.", "r²SCAN+rVV10 can choose the wrong magnetic order, or give one to a crystal that really has none."], "structure": {"cell": {"a": 17.328, "b": 8.009, "c": 8.019}, "sites": [["Cs", "8d", 0.2088, 0, 0], ["Pa", "8f", 0, 0.1507, 0.3359], ["Se", "4a", 0, 0, 0], ["Se", "16g", 0.1052, 0.1466, 0.6456]], "relaxed_in": "r²SCAN+rVV10", "before_relaxation": {"source": "a calculated one from the Alexandria database", "space_group": "Cmce", "cell": {"a": 17.67, "b": 8.025, "c": 8.021}, "sites": [["Cs", "8d", 0.2062, 0, 0], ["Pa", "8f", 0, 0.1583, 0.3415], ["Se", "4a", 0, 0, 0], ["Se", "16g", 0.1031, 0.1444, 0.6443]]}}, "values": {"formation_energy_eV_per_atom": -1.668, "energy_above_hull_meV_per_atom": 0, "cohesive_energy_eV_per_atom": 4.87, "band_gap_eV": 0.31, "gap_is_direct": true, "least_direct_gap_eV": 0.31, "density_g_per_cm3": 6.7, "volume_Å3_per_atom": 30.91, "magnetic_order": "antiferromagnetic", "kind_of_order_is_decided_in_this_method": true, "net_moment_μB_per_formula_unit": 0.0, "formation_energy_with_spin_orbit_eV_per_atom": -1.671, "band_gap_with_spin_orbit_eV": 0.15, "dimensions_of_bonding": 3, "is_polar": false, "nearest_neighbours_Å": {"Pa–Se": 2.88, "Cs–Se": 3.55}, "neighbours": {"Cs": "7 Se (2 at 3.55, 2 at 3.56 and 3 at 3.62 Å)", "Pa": "8 Se at 2.88 to 3.09 Å and 1 Pa at 3.57 Å", "Se1": "4 Pa (2 at 2.95 and 2 at 3.09 Å) and 2 Cs at 3.62 Å", "Se2": "3 Pa (1 at 2.88, 1 at 3.00 and 1 at 3.08 Å) and 3 Cs (1 at 3.55, 1 at 3.56 and 1 at 3.62 Å)"}, "lowest_mixture_of_other_formulas": [{"formula": "Cs2PaSe3", "space_group": "C2/m", "share_of_atoms": 0.564, "formation_energy_eV_per_atom": -1.623, "structure_is_by_analogy": true}, {"formula": "CsPa2Se5", "space_group": "I4/mcm", "share_of_atoms": 0.274, "formation_energy_eV_per_atom": -1.664, "structure_is_from": "Alexandria"}, {"formula": "Pa7Se12", "space_group": "P-6", "share_of_atoms": 0.162, "formation_energy_eV_per_atom": -1.629, "structure_is_by_analogy": true}], "energy_above_that_mixture_meV_per_atom": -33}, "notes_on_the_results": {"notes": ["Through its 8 Se, Pa shares faces with 5 Pa, and corners with 2 Pa. That count leaves out Cs.", "The relaxed crystal is itself among the listed phases, one from Alexandria.", "Against the structure on which the magnetic orders were first compared, the lowest one's relaxation shifts atoms by up to 0.08 Å."]}, "run_times": {"relaxation_and_ground_state": ["The learned potential PET-MAD, first guess at the structure, which DFT may not use (18 atoms): 19 s on 4 vCPUs (AMD EPYC).", "r²SCAN+rVV10 single point, 19 runs (spin-polarised): from 17 s (18 atoms, 36 k-points, light settings) to 2.0 min (72 atoms, 16 k-points, light settings) on 16 vCPUs, summing to 13 min.", "r²SCAN+rVV10 single point (18 atoms, 36 k-points, light settings): 27 s on 4 vCPUs (Intel Xeon).", "r²SCAN+rVV10 relaxation, 3 runs (spin-polarised, 5 steps): from 43 s (18 atoms, 36 k-points) to 1.7 min (36 atoms, 18 k-points) on 16 vCPUs (Intel Xeon), summing to 3.8 min.", "r²SCAN+rVV10 single point with band energies, 3 runs (36 atoms, spin-polarised): from 53 s (18 k-points, bands at 12 k-points) to 3.1 min (48 k-points, bands at 48 k-points) on 16 vCPUs (Intel Xeon), summing to 5.0 min.", "r²SCAN+rVV10+SOC single point with band energies (36 atoms, 18 k-points, bands at 12 k-points): 6.0 min on 16 vCPUs (Intel Xeon).", "Together these used 7.5 vCPU-hours."]}}